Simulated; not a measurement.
{"material": "amorphous SiO₂/largely crystalline HfO₂ with an oxide layer of 75% Ti and 25% Ho", "family": "dipole layers between amorphous silica and largely crystalline hafnia", "design": {"dopant": "Ho", "codopant": "Ti", "share": 75}, "added_cations_1e14_per_cm2": {"Ho": 1.81, "Ti": 5.44}, "method": "Learned potentials made this structure. NEP89 quenched the two films, and PET-MAD relaxed them, and then, with every mass set to 25 u, melted the middle of the stack at 5000 K, held it at 3200 K for 4.5 ps, cooled it to 1400 K in 9 ps and then to 100 K, and relaxed it. r²SCAN in our DFT code at 500 eV (PAW, Γ point, dipole correction) then relaxed it for up to 12 steps, towards 0.12 eV/Å. Atoms tagged 0 stayed where the potentials put them, and those tagged 2 moved as one body. The undoped stacks' and crystalline oxides' values were calculated beforehand in our DFT code, with the same PAW files. A threshold shift is the vacuum step of a blank, which is the same stack with a layer of HfO₂, less this stack's. The learned potential is poor for open 4f shells, so it melted Y in place of Ho, and only the DFT relaxation tells the two apart. There Ho is trivalent, with its 4f electrons held in the core, so their levels are left out of the gap.", "check_against_measurements": "This method missed its check: for six elements, differences between mean shifts were 0.32 V off, where 0.25 was allowed and predicting no change gives 0.44. That supports a large change's direction, and not its size. The other quantities are unchecked. No measured shift was compared for Ho. Measured with Ti alone, in other stacks: about +0.25 V for 1 nm of its oxide (Maeng et al., Applied Physics Letters 96, 082905, 2010).", "limits": "There is no silicon channel, gate metal or fixed charge, and the layer was put at the interface by hand. The potentials have no explicit long-range electrostatics. PET-MAD's energies favour large dipoles more than r²SCAN's do, so it probably exaggerates differences between layers. The slab's free faces can set its gap. The melt's height is fixed by an assumed volume for each oxide, which the added thickness mostly repeats.", "note": "This is one small glass. Its step scatters from glass to glass by 0.6 to 1.2 V, depending on the layer, so only the mean of many is a prediction. A state's shares are as our DFT code divides it among the atoms, and another division would give other shares.", "caution": "Some of these results are doubtful; see the notes after them.", "zero_of_the_shifts": "The blank only adds HfO₂ to HfO₂, which should shift nothing, yet its vacuum step lies 0.26 ± 0.05 V from that of the stack with no layer, for an unknown cause. So the zero of these shifts is unsure by about that much, and those from the blank were mostly more negative than the measured ones. This layer's mean shift is negative from the blank and positive from the stack with no layer, so the calculation doesn't show which way it moves a threshold.", "threshold_shift_of_all_cells_V": {"mean": -0.212, "standard_error": 0.063, "cells": 127, "mean_from_the_stack_with_no_layer": 0.057}, "r2SCAN": {"vacuum_step_hafnia_less_silica_eV": -1.425, "slab_gap_eV": 3.638, "highest_filled_state_shares": {"O": 0.95, "Si": 0.02, "Hf": 0.0, "Ho": 0.01, "Ti": 0.01}, "lowest_empty_state_shares": {"O": 0.19, "Si": 0.01, "Hf": 0.03, "Ho": 0.0, "Ti": 0.76}, "threshold_shift_V": -0.125, "largest_force_left_eV_per_angstrom": 0.086, "dopants": {"Ho": {"effective_coordination_number": 4.94, "oxygen_bond_angstrom": 2.249, "share_of_its_oxygens_on_Si": 0.73, "share_of_its_oxygens_on_Hf": 0.45}, "Ti": {"effective_coordination_number": 4.35, "oxygen_bond_angstrom": 1.872, "share_of_its_oxygens_on_Si": 0.36, "share_of_its_oxygens_on_Hf": 0.56}}, "Si_O_Si_bridges": 39, "oxygens_on_one_Si": 18, "O_O_bonds": 0}, "structure_from_the_learned_potentials": {"cell_angstrom": [10.5, 10.5, 29.0], "elements": "O O Si O O O O O O O Si O O O Si Si O O Si Si O O Si Si O O Si O Si Si O Si Si Si Si Si O Si Si O Si O Si O O O O O Si O O O O O O Si O O O O O O O Si O O Si O O O O O Hf O O Hf O O O O O Hf Hf Hf O Hf O O O O Hf O O O Hf O O Hf Hf O O O O O O O Hf O O O Hf Hf Hf O O O O O O O O Hf O O O Hf Hf Hf O Hf O Hf O O Hf O O O O Hf Hf Hf O O O O O O Ho O O Ti O Ti Ti Ti O Ho O O Ti Ti O O O O O", "tags": "01011101001011010000100101111100011100000000010100001111011111011111100021121221221111222221221111221121121221112112212122112112122221121122122111111111111111111111111", "positions_angstrom": [[8.918, 8.432, 8.352], [3.229, 0.005, 12.357], [9.775, 1.052, 7.119], [7.899, 10.154, 10.152], [9.981, 8.396, 10.705], [5.561, 0.646, 11.13], [4.837, 8.443, 7.95], [6.036, 6.285, 12.315], [6.283, 1.078, 8.566], [0.777, 1.049, 6.531], [5.937, 7.414, 11.134], [5.702, 6.305, 5.522], [0.778, 0.263, 11.043], [5.021, 6.751, 9.966], [7.134, 6.383, 6.394], [6.393, 4.131, 16.269], [3.78, 4.45, 5.267], [2.109, 9.531, 5.406], [1.842, 8.138, 6.248], [5.511, 2.351, 7.921], [5.407, 4.023, 13.304], [2.535, 3.349, 7.221], [4.111, 5.93, 5.918], [8.663, 3.378, 10.404], [6.579, 3.515, 7.698], [9.886, 10.165, 13.399], [0.459, 1.365, 9.942], [3.628, 5.091, 11.647], [9.325, 10.39, 16.668], [8.592, 8.674, 9.934], [4.159, 5.885, 7.542], [8.142, 3.76, 7.42], [2.794, 3.078, 8.79], [8.78, 0.667, 13.975], [2.105, 5.052, 11.084], [0.357, 7.509, 11.785], [8.94, 2.442, 6.819], [2.239, 0.499, 6.105], [9.228, 8.556, 6.762], [8.087, 7.658, 5.992], [5.133, 6.892, 8.385], [8.111, 5.044, 6.395], [3.501, 2.99, 5.956], [4.367, 2.756, 8.989], [4.866, 2.257, 6.446], [10.086, 2.559, 10.679], [2.849, 6.98, 5.599], [9.805, 6.796, 12.733], [3.508, 9.333, 8.28], [3.264, 0.193, 7.386], [6.653, 6.576, 7.937], [2.259, 8.384, 7.817], [7.429, 7.698, 10.577], [1.366, 6.5, 10.953], [7.242, 0.121, 14.252], [4.297, 10.049, 11.277], [0.204, 7.961, 6.305], [2.29, 4.384, 9.609], [8.71, 4.308, 11.71], [6.973, 5.393, 15.478], [5.122, 8.687, 11.713], [4.803, 0.754, 15.172], [8.663, 4.085, 8.931], [6.825, 0.862, 10.089], [3.608, 9.769, 9.821], [6.193, 6.676, 17.582], [4.679, 5.377, 12.844], [1.854, 1.874, 9.318], [1.424, 8.392, 12.716], [9.102, 10.183, 6.51], [2.8, 1.732, 5.174], [9.939, 0.973, 8.739], [10.304, 8.046, 23.4], [5.244, 9.899, 17.656], [8.7, 10.4, 20.116], [6.803, 2.798, 23.402], [1.583, 5.199, 20.222], [1.556, 4.091, 23.774], [3.303, 1.322, 22.012], [5.421, 5.319, 20.077], [10.302, 9.297, 21.816], [3.303, 2.796, 23.4], [8.426, 2.454, 17.369], [9.182, 7.919, 19.858], [10.269, 9.215, 16.281], [10.349, 1.217, 19.762], [8.554, 1.652, 23.826], [3.303, 6.573, 22.014], [6.804, 6.572, 22.014], [8.552, 9.341, 23.774], [8.554, 5.46, 22.301], [6.975, 1.704, 18.714], [10.304, 6.575, 22.01], [1.552, 1.65, 23.824], [0.329, 5.114, 15.867], [2.413, 9.334, 17.586], [7.207, 2.787, 15.734], [0.727, 7.901, 17.418], [3.304, 8.046, 23.401], [5.053, 1.65, 23.825], [0.562, 8.252, 19.37], [7.758, 10.173, 17.112], [10.303, 1.324, 22.013], [9.884, 0.896, 17.857], [7.076, 8.238, 19.536], [5.054, 6.9, 23.826], [6.639, 10.245, 19.084], [6.802, 9.296, 21.817], [10.302, 4.047, 21.819], [4.936, 0.003, 20.156], [6.457, 3.451, 19.753], [2.701, 7.907, 14.336], [6.805, 8.045, 23.401], [9.026, 7.644, 17.91], [9.002, 2.926, 19.506], [5.049, 4.091, 23.774], [8.55, 4.092, 23.776], [4.219, 8.762, 15.401], [6.804, 1.323, 22.014], [2.804, 1.562, 16.832], [8.556, 6.9, 23.826], [5.053, 0.21, 22.301], [1.119, 2.793, 19.467], [4.707, 2.74, 19.839], [3.303, 4.046, 21.816], [2.903, 3.657, 19.782], [10.355, 4.578, 19.273], [1.552, 0.211, 22.299], [9.835, 3.84, 17.224], [5.053, 5.461, 22.302], [5.053, 9.34, 23.774], [8.552, 0.212, 22.301], [6.803, 4.045, 21.818], [9.283, 6.388, 15.555], [3.273, 9.547, 19.466], [1.551, 9.341, 23.772], [1.586, 0.206, 20.161], [9.866, 4.215, 14.236], [3.304, 9.295, 21.817], [10.304, 2.796, 23.402], [6.024, 9.695, 15.758], [1.552, 5.461, 22.302], [1.552, 6.9, 23.826], [1.947, 4.032, 15.417], [7.17, 8.088, 15.338], [6.958, 4.094, 17.833], [3.105, 4.308, 17.98], [1.177, 4.174, 12.073], [6.053, 2.049, 13.867], [4.091, 7.78, 19.424], [2.061, 10.004, 14.752], [7.779, 6.926, 16.483], [4.878, 3.728, 15.985], [5.696, 6.978, 19.223], [3.184, 10.424, 16.064], [3.162, 3.328, 16.48], [8.897, 5.841, 20.088], [8.265, 5.66, 13.485], [3.859, 6.391, 13.812], [0.873, 1.795, 13.282], [10.302, 3.202, 12.782], [1.2, 0.067, 12.838], [9.244, 1.09, 15.555], [7.456, 2.296, 10.487], [0.543, 5.879, 17.806], [8.53, 2.037, 13.163], [1.558, 6.991, 15.661]]}, "structure_after_r2SCAN": {"cell_angstrom": [10.5, 10.5, 29.0], "elements": "O O Si O O O O O O O Si O O O Si Si O O Si Si O O Si Si O O Si O Si Si O Si Si Si Si Si O Si Si O Si O Si O O O O O Si O O O O O O Si O O O O O O O Si O O Si O O O O O Hf O O Hf O O O O O Hf Hf Hf O Hf O O O O Hf O O O Hf O O Hf Hf O O O O O O O Hf O O O Hf Hf Hf O O O O O O O O Hf O O O Hf Hf Hf O Hf O Hf O O Hf O O O O Hf Hf Hf O O O O O O Ho O O Ti O Ti Ti Ti O Ho O O Ti Ti O O O O O", "tags": "01011101001011010000100101111100011100000000010100001111011111011111100021121221221111222221221111221121121221112112212122112112122221121122122111111111111111111111111", "positions_angstrom": [[8.918, 8.432, 8.352], [3.279, 0.081, 12.302], [9.775, 1.052, 7.119], [7.924, 10.154, 10.14], [10.021, 8.405, 10.667], [5.618, 0.661, 11.146], [4.837, 8.443, 7.95], [6.064, 6.259, 12.285], [6.283, 1.078, 8.566], [0.777, 1.049, 6.531], [5.961, 7.415, 11.135], [5.702, 6.305, 5.522], [0.821, 0.246, 10.995], [5.039, 6.775, 9.967], [7.134, 6.383, 6.394], [6.384, 4.161, 16.001], [3.78, 4.45, 5.267], [2.109, 9.531, 5.406], [1.842, 8.138, 6.248], [5.511, 2.351, 7.921], [5.41, 3.941, 13.19], [2.535, 3.349, 7.221], [4.111, 5.93, 5.918], [8.692, 3.382, 10.392], [6.579, 3.515, 7.698], [9.989, 10.114, 13.285], [0.481, 1.362, 9.922], [3.683, 5.072, 11.538], [9.311, 10.377, 16.455], [8.618, 8.672, 9.93], [4.159, 5.885, 7.542], [8.142, 3.76, 7.42], [2.794, 3.078, 8.79], [8.858, 0.63, 13.764], [2.145, 5.075, 11.022], [0.457, 7.53, 11.7], [8.94, 2.442, 6.819], [2.239, 0.499, 6.105], [9.228, 8.556, 6.762], [8.087, 7.658, 5.992], [5.133, 6.892, 8.385], [8.111, 5.044, 6.395], [3.501, 2.99, 5.956], [4.367, 2.756, 8.989], [4.866, 2.257, 6.446], [10.131, 2.583, 10.65], [2.849, 6.98, 5.599], [9.974, 6.788, 12.689], [3.508, 9.333, 8.28], [3.264, 0.193, 7.386], [6.653, 6.576, 7.937], [2.259, 8.384, 7.817], [7.464, 7.701, 10.604], [1.451, 6.534, 10.846], [7.33, 0.05, 13.947], [4.342, 10.061, 11.258], [0.204, 7.961, 6.305], [2.268, 4.39, 9.56], [8.72, 4.346, 11.658], [7.06, 5.389, 15.235], [5.154, 8.698, 11.718], [4.91, 0.727, 14.852], [8.663, 4.085, 8.931], [6.864, 0.866, 10.069], [3.655, 9.779, 9.813], [6.203, 6.719, 17.293], [4.711, 5.317, 12.764], [1.873, 1.863, 9.299], [1.551, 8.416, 12.584], [9.102, 10.183, 6.51], [2.8, 1.732, 5.174], [9.939, 0.973, 8.739], [10.191, 8.028, 23.143], [5.223, 9.949, 17.274], [8.606, 10.382, 19.871], [6.69, 2.781, 23.145], [1.499, 5.194, 19.984], [1.444, 4.074, 23.517], [3.191, 1.305, 21.756], [5.38, 5.319, 19.798], [10.189, 9.28, 21.559], [3.191, 2.779, 23.143], [8.365, 2.448, 17.099], [9.156, 7.97, 19.638], [10.306, 9.247, 16.065], [10.234, 1.248, 19.539], [8.441, 1.635, 23.57], [3.191, 6.556, 21.758], [6.692, 6.555, 21.757], [8.439, 9.324, 23.517], [8.441, 5.443, 22.045], [6.9, 1.686, 18.434], [10.192, 6.558, 21.754], [1.44, 1.633, 23.568], [0.356, 5.079, 15.713], [2.416, 9.302, 17.391], [7.116, 2.774, 15.467], [0.704, 7.895, 17.202], [3.191, 8.03, 23.144], [4.94, 1.633, 23.569], [0.572, 8.236, 19.175], [7.742, 10.108, 16.85], [10.19, 1.307, 21.757], [9.811, 0.891, 17.646], [7.023, 8.257, 19.283], [4.941, 6.883, 23.569], [6.519, 10.239, 18.768], [6.69, 9.279, 21.561], [10.19, 4.03, 21.563], [4.801, -0.044, 19.86], [6.4, 3.454, 19.472], [2.752, 7.858, 14.217], [6.692, 8.028, 23.144], [9.024, 7.719, 17.696], [8.889, 2.926, 19.28], [4.936, 4.074, 23.518], [8.437, 4.075, 23.519], [4.304, 8.712, 15.16], [6.691, 1.306, 21.758], [2.94, 1.553, 16.61], [8.443, 6.883, 23.57], [4.941, 0.193, 22.044], [1.023, 2.792, 19.258], [4.633, 2.771, 19.549], [3.19, 4.029, 21.559], [2.808, 3.65, 19.513], [10.26, 4.579, 19.051], [1.439, 0.194, 22.042], [9.822, 3.794, 17.025], [4.94, 5.444, 22.045], [4.94, 9.324, 23.518], [8.439, 0.194, 22.044], [6.69, 4.028, 21.561], [9.355, 6.408, 15.401], [3.11, 9.462, 19.314], [1.439, 9.324, 23.515], [1.463, 0.214, 19.933], [9.808, 4.203, 14.137], [3.191, 9.278, 21.56], [10.191, 2.779, 23.145], [6.094, 9.658, 15.425], [1.44, 5.444, 22.045], [1.439, 6.883, 23.57], [1.917, 3.975, 15.126], [7.25, 8.035, 15.006], [6.966, 4.099, 17.569], [2.873, 4.293, 17.701], [1.218, 4.234, 12.043], [6.149, 1.96, 13.51], [4.077, 7.758, 19.157], [2.146, 9.976, 14.636], [7.815, 6.949, 16.25], [4.824, 3.958, 15.864], [5.683, 6.975, 18.949], [3.322, 10.399, 15.925], [3.151, 3.339, 16.214], [8.806, 5.864, 19.838], [8.335, 5.733, 13.345], [3.867, 6.306, 13.73], [0.928, 1.8, 13.228], [10.367, 3.205, 12.724], [1.302, 0.072, 12.791], [9.213, 1.092, 15.356], [7.485, 2.294, 10.485], [0.455, 5.887, 17.63], [8.622, 2.003, 12.968], [1.603, 6.944, 15.53]]}, "notes_on_the_results": {"known_limit": "Where our DFT code holds a lanthanide's 4f shell in the core, it uses pslibrary's PAW files with an added f projector. That projector was set by agreement with VASP, so a repeat in VASP isn't wholly independent. "}, "run_times": ["melt and quench of 2 cells with the learned potential PET-MAD, 64 runs (167 atoms): 1,998 to 6,622 s each on 4 vCPUs (AMD EPYC, Intel Xeon).", "r²SCAN relaxation in our DFT code, 128 runs (167 atoms): 124 to 1,223 s each on 16 vCPUs (AMD EPYC, Intel Xeon).", "HSE06 single point in our DFT code, 4 runs (167 atoms): 518 to 1,206 s each on 16 vCPUs (AMD EPYC, Intel Xeon)."]}